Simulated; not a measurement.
{"formula": "MgSe", "space_group": "P6_3/m", "property": "relaxed structure and formation energy", "method": {"name": "r²SCAN+rVV10", "program": "dft"}, "notes": ["A learned potential took the relaxation's first steps, and DFT finished it. No distortion of lower symmetry was looked for, except any that an order of spins or orbitals brings, so the crystal may be unstable against one.", "The hull is built from a list of measured and predicted phases of these elements, in the same method. Most of those were relaxed by a learned potential and then loosely by DFT, which in a few left the potential's cell as it was.", "The formation energy is relative to hcp Mg and trigonal Se.", "The gap in r²SCAN+rVV10 is typically 20 to 30% too narrow, by our tests."], "values": {"formation_energy_eV_per_atom": -1.353, "energy_above_hull_meV_per_atom": 120, "cohesive_energy_eV_per_atom": 3.61, "band_gap_eV": 3.45, "gap_is_direct": true, "least_direct_gap_eV": 3.45, "density_g_per_cm3": 2.73, "volume_Å3_per_atom": 31.36, "magnetic_order": "none", "dimensions_of_bonding": 3, "is_polar": false, "nearest_neighbours_Å": {"Mg–Se": 2.53}, "neighbours": {"Mg": "4 Se (1 at 2.53, 2 at 2.57 and 1 at 2.61 Å) [MgSe₄ tetrahedron, angles 97 to 119°]", "Se": "4 Mg (1 at 2.53, 2 at 2.57 and 1 at 2.61 Å)"}, "shortest_distances_of_other_pairs_Å": {"Mg–Mg": 3.43}, "lowest_mixture_of_other_formulas": [{"formula": "MgSe2", "space_group": "Pa-3", "share_of_atoms": 0.75, "formation_energy_eV_per_atom": -1.004, "structure_is_from": "the Materials Project"}, {"formula": "Mg", "share_of_atoms": 0.25}], "energy_above_that_mixture_meV_per_atom": -600}, "measured": ["Measured on MgSe (zinc blende, F-43m): band gap 4.05 eV (300 K).", "Measured on MgSe (zincblende, F-43m): band gap 4.0 eV.", "Measured on MgSe (phase not stated): cohesive energy 662 kJ/mol (heats of formation).", "Measured on MgSe (rock salt, Fm-3m): density 4.21 g/cm³.", "Measured on MgSe (rock salt, Fm-3m): density 4.2 g/cm³.", "Measured on MgSe (cubic): density 4.2 g/cm³.", "Measured on MgSe (phase not stated): formation enthalpy -272.9 kJ/mol.", "Measured on MgSe (Fm-3m): formation enthalpy -293 kJ/mol (powder, tabulated experimental enthalpy)."], "structure": {"cell": {"a": 10.06, "c": 4.294}, "sites": [["Mg", "6h", 0.0701, 0.417, 0.25], ["Se", "6h", 0.0892, 0.6856, 0.25]], "relaxed_in": "r²SCAN+rVV10", "before_relaxation": {"source": "a calculated one from the Alexandria database", "space_group": "P6_3/m", "cell": {"a": 10.162, "c": 4.357}, "sites": [["Mg", "6h", 0.0709, 0.4175, 0.25], ["Se", "6h", 0.0873, 0.6847, 0.25]]}}, "notes_on_the_results": {"notes": ["Through its 4 Se, Mg shares edges with 2 Mg, and corners with 8 Mg (Mg–Se–Mg 114 to 121°).", "The crystal lies 120 meV per atom above another structure of this formula, a measured one (COD 9008673) in space group Fm-3m. That structure has a formation energy of −1.473 eV per atom and 20.2 Å³ per atom, and is listed with 2 atoms in its primitive cell. On its own mesh of k-points, that structure's gap is 2.5 eV in r²SCAN+rVV10.", "No moments survive from a start with parallel spins.", "The band gap is direct, at Γ."], "on_the_method": {"known_error": "On compounds with a large volume per atom in our tests, it missed measured formation enthalpies by 0.06 eV per atom and volumes by 1.7% on average. Its competing phases and elements may have used any of our builds. Put on one zero, their energies agreed within 0.13 meV per atom in nine of ten, but about one magnetic run in fifty ended in another state."}}, "run_times": {"relaxation_and_ground_state": ["The learned potential PET-MAD, first guess at the structure, which DFT may not use (12 atoms): 11 s on 4 vCPUs (AMD EPYC).", "r²SCAN+rVV10 single point, 2 runs (12 atoms): 12 s (144 k-points) and 16 s (54 k-points, spin-polarised) on 4 vCPUs (AMD EPYC).", "r²SCAN+rVV10 relaxation (12 atoms, 54 k-points, 4 steps): 8 s on 16 vCPUs (AMD EPYC).", "r²SCAN+rVV10 single point with band energies (12 atoms, 54 k-points, bands at 36 k-points): 7 s on 16 vCPUs (AMD EPYC).", "r²SCAN+rVV10 single point with band energies (12 atoms, 54 k-points, bands at 12 k-points): 11 s on 4 vCPUs (AMD EPYC).", "Together these used 7.3 vCPU-minutes."]}}